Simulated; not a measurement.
{"formula": "NiS", "space_group": "P6_3/mmc", "property": "formation and cohesive energy", "units": {"formation energy": "eV per atom", "cohesive energy": "eV per atom"}, "notes": ["The measured volume is a single paper's, mostly at room temperature, and other papers' can differ from it by 1 or 2%.", "These energies are for 0 K, without zero-point motion, and without spin–orbit coupling unless their method names it.", "The starting structure is a measured one from the Crystallography Open Database, with 4 atoms in the primitive cell.", "Each ground state has the lowest of a few collinear magnetic orders, which needn't be the real crystal's.", "A method without structure_from relaxed the crystal itself. Its time sums all of its runs on this crystal, with any search of magnetic orders. A method with structure_from starts from that ground state, whose runs its time leaves out, and so does one with relaxed_again_from, which then relaxes the crystal by its own method. Runs on elements and free atoms, which many crystals share, are mostly left out too. Machines differ, so like runs' times can differ severalfold. K-points are counted before symmetry."], "notes_on_several_methods": [{"methods": ["BLYP", "revPBE", "RPBE", "BEEF-vdW", "rVV10", "vdW-DF2", "revTPSS"], "note": "The ground state's runs didn't search the filling of the open d or f shell, so a state of lower energy, perhaps with a gap, may have been missed."}, {"methods": ["B3LYP", "HSE06", "HSE06+D3", "HSEsol", "PBE0", "r²SCAN0", "r²SCANh"], "note": "Elemental Ni's magnetic order and energy are in doubt, since its d orbitals have several states. In our tests in HSE06, a ferromagnet of lower symmetry lay 0.05 eV per atom below the cubic one that was compared."}], "caution": "Some of these results are doubtful; see the notes after them.", "calculated": {"the local density approximation": [{"method": "LDA", "program": "our DFT code", "notes": ["Its PAW files were made for PBE, and in tests two programs' LDA formation energies typically differed by 0.01 eV per atom, and by 0.02 in oxides."], "values": {"formation energy": -0.427}, "volume_above_measured_percent": -9.6, "magnetic_order": "none", "vCPU_hours": 0.12, "longest_run": "Our DFT code, LDA relaxation (4 atoms, 5,200 k-points, 5 steps): 19 s on 4 vCPUs (AMD EPYC)"}], "GGAs": [{"method": "BLYP", "program": "our DFT code", "values": {"formation energy": -0.208}, "volume_above_measured_percent": 6.9, "magnetic_order": "antiferromagnetic", "vCPU_hours": 0.25, "longest_run": "Our DFT code, BLYP single point with band energies (4 atoms, 4,332 k-points, bands at 456 k-points, spin-polarised): 17 s on 16 vCPUs (Intel Xeon)"}, {"method": "PBE", "program": "our DFT code", "values": {"formation energy": -0.275}, "volume_above_measured_percent": -2.4, "magnetic_order": "none", "vCPU_hours": 0.096, "longest_run": "Our DFT code, PBE relaxation (4 atoms, 4,693 k-points, 4 steps): 11 s on 4 vCPUs (AMD EPYC)"}, {"method": "PBEsol", "program": "our DFT code", "values": {"formation energy": -0.378}, "volume_above_measured_percent": -7.0, "magnetic_order": "none", "vCPU_hours": 0.091, "longest_run": "Our DFT code, PBEsol relaxation (4 atoms, 4,719 k-points, 5 steps): 13 s on 4 vCPUs (AMD EPYC)"}, {"method": "revPBE", "program": "our DFT code", "values": {"formation energy": -0.194}, "volume_above_measured_percent": 0.9, "magnetic_order": "antiferromagnetic", "vCPU_hours": 0.32, "longest_run": "Our DFT code, revPBE relaxation (4 atoms, 4,693 k-points, spin-polarised, 6 steps): 30 s on 16 vCPUs (Intel Xeon)"}, {"method": "RPBE", "program": "our DFT code", "values": {"formation energy": -0.179}, "volume_above_measured_percent": 2.4, "magnetic_order": "antiferromagnetic", "vCPU_hours": 0.19, "longest_run": "Our DFT code, RPBE relaxation (4 atoms, 4,693 k-points, spin-polarised, 5 steps): 12 s on 16 vCPUs (AMD EPYC)"}], "GGAs with dispersion forces": [{"method": "BEEF-vdW", "program": "VASP 6.6.1", "values": {"formation energy": -0.241}, "volume_above_measured_percent": 2.4, "magnetic_order": "antiferromagnetic"}, {"method": "optB86b-vdW", "program": "VASP 6.6.1", "values": {"formation energy": -0.353}, "volume_above_measured_percent": -3.8, "magnetic_order": "none"}, {"method": "optB88-vdW", "program": "VASP 6.6.1", "values": {"formation energy": -0.345}, "volume_above_measured_percent": -1.3, "magnetic_order": "none"}, {"method": "PBE+D3", "program": "our DFT code", "caution": "Some of these results are doubtful; see the notes after them.", "values": {"formation energy": -0.372}, "volume_above_measured_percent": -5.6, "magnetic_order": "none", "vCPU_hours": 0.082, "longest_run": "Our DFT code, PBE+D3 relaxation (4 atoms, 4,719 k-points, 4 steps): 10 s on 4 vCPUs (AMD EPYC)"}, {"method": "rev-vdW-DF2", "program": "VASP 6.6.1", "values": {"formation energy": -0.356}, "volume_above_measured_percent": -3.5, "magnetic_order": "none"}, {"method": "rVV10", "program": "VASP 6.6.1", "values": {"formation energy": -0.283}, "volume_above_measured_percent": 2.5, "magnetic_order": "antiferromagnetic"}, {"method": "vdW-DF-cx", "program": "VASP 6.6.1", "values": {"formation energy": -0.372}, "volume_above_measured_percent": -5.5, "magnetic_order": "none"}, {"method": "vdW-DF2", "program": "VASP 6.6.1", "values": {"formation energy": -0.279}, "volume_above_measured_percent": 12.7, "magnetic_order": "antiferromagnetic"}, {"method": "vdW-DF3-opt2", "program": "VASP 6.6.1", "values": {"formation energy": -0.368}, "volume_above_measured_percent": -3.9, "magnetic_order": "none"}], "meta-GGAs": [{"method": "LAK", "program": "VASP 6.6.1", "values": {"formation energy": -0.601}, "volume_above_measured_percent": 10.0, "magnetic_order": "antiferromagnetic"}, {"method": "MS2", "program": "VASP 6.6.1", "values": {"formation energy": -0.471}, "volume_above_measured_percent": 2.3, "magnetic_order": "antiferromagnetic"}, {"method": "revTPSS", "program": "VASP 6.6.1", "notes": ["In our tests this functional took one or more elements, which it isn't run on, to energies that seem too low by over 0.1 eV per atom. A compound could do the same."], "values": {"formation energy": -0.242}, "volume_above_measured_percent": -2.2, "magnetic_order": "antiferromagnetic"}, {"method": "r²SCAN", "program": "our DFT code", "values": {"formation energy": -0.486, "cohesive energy": 4.29}, "volume_above_measured_percent": 2.4, "magnetic_order": "antiferromagnetic", "vCPU_hours": 0.45, "longest_run": "Our DFT code, r²SCAN relaxation (4 atoms, 968 k-points, spin-polarised, 6 steps): 16 s on 4 vCPUs (AMD EPYC)"}, {"method": "r²SCAN", "program": "VASP 6.6.1", "values": {"formation energy": -0.491, "cohesive energy": 4.27}, "volume_above_measured_percent": 2.7, "magnetic_order": "antiferromagnetic"}, {"method": "r²SCAN+D3", "program": "our DFT code", "caution": "Some of these results are doubtful; see the notes after them.", "values": {"formation energy": -0.511}, "volume_above_measured_percent": 0.8, "magnetic_order": "antiferromagnetic", "vCPU_hours": 0.59, "longest_run": "Our DFT code, r²SCAN+D3 relaxation (4 atoms, 5,200 k-points, spin-polarised, 5 steps): 24 s on 16 vCPUs (Intel Xeon)"}, {"method": "r²SCAN+D4", "program": "our DFT code", "values": {"formation energy": -0.514}, "volume_above_measured_percent": 1.2, "magnetic_order": "antiferromagnetic", "vCPU_hours": 0.64, "longest_run": "Our DFT code, r²SCAN+D4 relaxation (4 atoms, 5,200 k-points, spin-polarised, 7 steps): 25 s on 16 vCPUs (Intel Xeon)"}, {"method": "r²SCAN+rVV10", "program": "our DFT code", "values": {"formation energy": -0.506, "cohesive energy": 4.5}, "volume_above_measured_percent": 1.2, "magnetic_order": "antiferromagnetic", "vCPU_hours": 0.58, "longest_run": "Our DFT code, r²SCAN+rVV10 relaxation (4 atoms, 968 k-points, spin-polarised, 6 steps): 18 s on 4 vCPUs (AMD EPYC)"}], "hybrid functionals": [{"method": "B3LYP", "program": "our DFT code", "values": {"formation energy": -0.648}, "volume_above_measured_percent": 11.2, "magnetic_order": "antiferromagnetic", "vCPU_hours": 1.6, "longest_run": "Our DFT code, B3LYP relaxation (4 atoms, 245 k-points, spin-polarised, 6 steps): 70 s on 16 vCPUs (Intel Xeon)"}, {"method": "HSE06", "program": "our DFT code", "values": {"formation energy": -0.788}, "volume_above_measured_percent": 6.2, "magnetic_order": "antiferromagnetic", "vCPU_hours": 1.5, "longest_run": "Our DFT code, HSE06 relaxation (4 atoms, 245 k-points, spin-polarised, 5 steps): 1.7 min on 16 vCPUs (Intel Xeon)", "notes_on_the_results": {"notes": ["Its formation energy is from fcc Ni (space group Fm-3m, antiferromagnetic in the lowest state that our search found in HSE06, unlike the real metal) and orthorhombic S₈ (space group Fddd)."]}}, {"method": "HSE06+D3", "program": "our DFT code", "caution": "Some of these results are doubtful; see the notes after them.", "values": {"formation energy": -0.846}, "volume_above_measured_percent": 2.2, "magnetic_order": "antiferromagnetic", "vCPU_hours": 1.5, "longest_run": "Our DFT code, HSE06+D3 relaxation (4 atoms, 245 k-points, spin-polarised, 5 steps): 59 s on 16 vCPUs (Intel Xeon)"}, {"method": "HSEsol", "program": "our DFT code", "values": {"formation energy": -0.777}, "volume_above_measured_percent": 1.8, "magnetic_order": "antiferromagnetic", "vCPU_hours": 2.9, "longest_run": "Our DFT code, HSEsol relaxation (4 atoms, 245 k-points, spin-polarised, 5 steps): 3.3 min on 16 vCPUs (Intel Xeon)"}, {"method": "PBE0", "program": "our DFT code", "values": {"formation energy": -0.8}, "volume_above_measured_percent": 6.1, "magnetic_order": "antiferromagnetic", "vCPU_hours": 1.6, "longest_run": "Our DFT code, PBE0 single point (4 atoms, 245 k-points, spin-polarised): 2.0 min on 16 vCPUs (Intel Xeon)", "notes_on_the_results": {"notes": ["Its formation energy is from fcc Ni (space group Fm-3m, antiferromagnetic in the lowest state that our search found in PBE0, unlike the real metal) and orthorhombic S₈ (space group Fddd)."]}}, {"method": "r²SCAN0", "program": "our DFT code", "values": {"formation energy": -1.036}, "volume_above_measured_percent": 7.9, "magnetic_order": "antiferromagnetic", "vCPU_hours": 1.4, "longest_run": "Our DFT code, r²SCAN0 single point (4 atoms, 245 k-points, spin-polarised): 51 s on 16 vCPUs (Intel Xeon)", "notes_on_the_results": {"notes": ["Its formation energy is from fcc Ni (space group Fm-3m, antiferromagnetic in the lowest state that our search found in r²SCAN0, unlike the real metal) and orthorhombic S₈ (space group Fddd)."]}}, {"method": "r²SCANh", "program": "our DFT code", "values": {"formation energy": -0.712}, "volume_above_measured_percent": 5.1, "magnetic_order": "antiferromagnetic", "vCPU_hours": 2.0, "longest_run": "Our DFT code, r²SCANh relaxation (4 atoms, 245 k-points, spin-polarised, 5 steps): 1.7 min on 16 vCPUs (AMD EPYC)"}]}, "without_a_value": [{"methods": ["AM05 in VASP"], "why": "It ran, and gave no value of this that we count. Its report says: Elemental S couldn't be calculated in AM05, so there is no formation energy."}, {"methods": ["PBE+U in our DFT code"], "why": "It ran, and gave no value of this that we count."}, {"methods": ["SCAN in VASP"], "why": "Our set-up doesn't run it."}], "notes_on_the_results": {"notes_on_several_methods": [{"methods": ["PBE+D3", "revPBE+D3", "r²SCAN+D3", "HSE06+D3"], "note": "D3's coefficients change steeply with this crystal's size, which may have given it a false cell, energy, modulus or magnetic order."}]}}